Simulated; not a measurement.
{"formula": "K2W(O2)4", "space_group": "R-3c", "property": "band gap", "method": {"name": "HSE06, without phonons or spin–orbit coupling, but for the values that name the coupling", "program": "dft"}, "notes": ["The change that spin–orbit coupling makes to the gap is from HSE06 made self-consistent with it.", "Coordinates of k are in the reciprocal axes of the conventional cell."], "values": {"band_gap_eV": 4.29, "gap_type": "indirect, but nearly direct", "valence_top_at": "zone-boundary point k = (0, 0, 1.5)", "conduction_bottom_at": "zone-boundary point k = (0, 0.5, 1)", "least_direct_gap_eV": 4.3, "least_direct_gap_at": "zone-boundary point k = (0, 0.5, 1)", "band_gap_with_spin_orbit_eV": 4.28, "least_direct_gap_with_spin_orbit_eV": 4.29}, "structure": {"cell": {"a": 11.588, "c": 25.393}, "sites": [["K", "6b", 0, 0, 0], ["K", "12c", 0, 0, 0.1665], ["K", "18e", 0.3527, 0, 0.25], ["W", "18e", 0.6817, 0, 0.25], ["O", "36f", 0.0189, 0.1824, 0.4072], ["O", "36f", 0.0354, 0.2523, 0.8156], ["O", "36f", 0.0575, 0.2359, 0.0452], ["O", "36f", 0.0884, 0.514, 0.3756]], "relaxed_in": "r²SCAN", "starting_structure": "a measured one from the Crystallography Open Database"}, "ground_state": {"method": "r²SCAN", "program": "dft", "energy_above_hull_meV_per_atom": 280, "band_gap_eV": 2.94, "band_gap_with_spin_orbit_eV": 2.93, "magnetic_order": "none"}, "notes_on_the_results": {"on_the_method": {"known_error": "In our tests on 35 oxides of early transition metals to which it gave over 4 eV, HSE06's gap was always wider than the measured one, mostly an edge of absorption, by 1.0 eV on average."}}, "run_times": {"this_property": ["HSE06 single point with band energies, 2 runs (66 atoms): 49 s (2×2×2 k-mesh, bands at 1 k-point) and 1.7 min (9 k-points, bands at 4 k-points) on 32 vCPUs (Intel Xeon).", "HSE06+SOC single point with band energies (66 atoms, 9 k-points, bands at 4 k-points): 36 min on 32 vCPUs (Intel Xeon).", "Together these used 20 vCPU-hours."]}}